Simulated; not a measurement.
{"formula": "Pd2PtCu5", "space_group": "I4/mmm", "property": "relaxed structure and formation energy", "method": {"name": "r²SCAN", "program": "dft", "known_error": "On alloys and other crystals with few anions or none in our tests, it missed measured formation enthalpies by 0.05 eV per atom and volumes by 1.5% on average. Its competing phases and elements may have used any of our builds. Put on one zero, their energies agreed within 0.13 meV per atom in nine of ten, but about one magnetic run in fifty ended in another state."}, "notes": ["DFT took every step of the relaxation. No distortion of lower symmetry was looked for, except any that an order of spins or orbitals brings, so the crystal may be unstable against one.", "The values with spin–orbit coupling rest on a further run, with no atom moved. All the others leave it out.", "The hull is built from a list of measured and predicted phases of these elements, in the same method. Most of those were relaxed by a learned potential and then loosely by DFT, which in a few left the potential's cell as it was.", "In our tests the cohesive energies of 22 transition metals missed by 0.4 eV per atom on average, and a compound carries its elements' errors in proportion.", "The states at the Fermi level are averaged over about 0.1 eV.", "A label such as Cu1 counts that element's sites, in the structure's order.", "The formation energy is relative to fcc Pd (ferromagnetic in r²SCAN, unlike the real metal; the moments lower that metal by about 10 meV per Pd atom), fcc Pt and fcc Cu."], "caution": "Some of these results are doubtful; see the notes after them.", "structure": {"cell": {"a": 5.913, "c": 5.897}, "sites": [["Pd", "4c", 0, 0.5, 0], ["Pt", "2a", 0, 0, 0], ["Cu", "2b", 0, 0, 0.5], ["Cu", "8f", 0.25, 0.25, 0.25]], "relaxed_in": "r²SCAN", "before_relaxation": {"source": "a calculated one from the Alexandria database", "space_group": "I4/mmm", "cell": {"a": 5.986, "c": 5.984}, "sites": [["Pd", "4c", 0, 0.5, 0], ["Pt", "2a", 0, 0, 0], ["Cu", "2b", 0, 0, 0.5], ["Cu", "8f", 0.25, 0.25, 0.25]]}}, "values": {"formation_energy_eV_per_atom": -0.125, "energy_above_hull_meV_per_atom": 16, "cohesive_energy_eV_per_atom": 4.29, "band_gap_eV": 0.0, "states_at_fermi_level_per_eV_per_atom": 0.25, "unenhanced_sommerfeld_coefficient_mJ_per_K2_per_mol_of_atoms": 0.58, "density_g_per_cm3": 11.69, "volume_Å3_per_atom": 12.88, "magnetic_order": "none", "formation_energy_with_spin_orbit_eV_per_atom": -0.12, "band_gap_with_spin_orbit_eV": 0.0, "states_at_fermi_level_with_spin_orbit_per_eV_per_atom": 0.27, "dimensions_of_bonding": 3, "is_polar": false, "nearest_neighbours_Å": {"Cu–Cu": 2.56, "Pd–Cu": 2.56, "Pt–Cu": 2.56}, "neighbours": {"Pd": "10 Cu (8 at 2.56 and 2 at 2.96 Å), 2 Pd at 2.95 Å and 2 Pt at 2.96 Å", "Pt": "10 Cu (8 at 2.56 and 2 at 2.95 Å) and 4 Pd at 2.96 Å", "Cu1": "8 Cu at 2.56 Å, 2 Pt at 2.95 Å and 4 Pd at 2.96 Å", "Cu2": "4 Pd at 2.56 Å, 2 Pt at 2.56 Å and 8 Cu (2 at 2.56, 2 at 2.95 and 4 at 2.96 Å)"}, "lowest_mixture_of_other_formulas": [{"formula": "PdCu", "space_group": "Pm-3m", "share_of_atoms": 0.5, "formation_energy_eV_per_atom": -0.124, "structure_is_from": "the Materials Project"}, {"formula": "PtCu3", "space_group": "Pm-3m", "share_of_atoms": 0.5, "formation_energy_eV_per_atom": -0.158, "structure_is_from": "the Materials Project"}], "energy_above_that_mixture_meV_per_atom": 16}, "notes_on_the_results": {"notes": ["Started from a learned potential's guess instead, DFT relaxes the crystal into another form, which isn't clearly lower.", "Another structure of this formula, one from Alexandria in space group I4/mmm too but with its atoms arranged differently, lies 6 meV per atom below the crystal. That structure has a formation energy of −0.131 eV per atom and 12.9 Å³ per atom, and is listed with 8 atoms in its primitive cell. On its own mesh of k-points, that structure's gap is zero in r²SCAN.", "No lower state came from starting with parallel or opposed spins."]}, "run_times": {"relaxation_and_ground_state": ["The learned potential PET-MAD, first guess at the structure, which DFT may not use (8 atoms): 14 s on 4 vCPUs (AMD EPYC).", "r²SCAN single point, 20 runs: from 9 s (8 atoms, 7×7×7 k-mesh, light settings) to 58 s (16 atoms, 144 k-points, spin-polarised, light settings) on 4 vCPUs (Intel Xeon), summing to 6.4 min.", "r²SCAN single point, 3 runs (16 atoms, spin-polarised, light settings): from 16 s (256 k-points) to 21 s (180 k-points) on 16 vCPUs, summing to 55 s.", "r²SCAN relaxation, 3 runs (8 atoms): from 20 s (192 k-points, 4 steps) to 30 s (8×8×8 k-mesh, 4 steps) on 4 vCPUs (Intel Xeon), summing to 79 s.", "r²SCAN single point with band energies (8 atoms, 8×8×8 k-mesh, bands at 216 k-points): 23 s on 4 vCPUs (Intel Xeon).", "r²SCAN single point with density of states (8 atoms, 192 k-points, 1,536-point k-mesh for the density of states): 24 s on 4 vCPUs (Intel Xeon).", "r²SCAN+SOC single point with density of states (8 atoms, 192 k-points, 1,536-point k-mesh for the density of states): 19 s on 16 vCPUs (AMD EPYC).", "Together these used 55 vCPU-minutes."]}}